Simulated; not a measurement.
{"step": "AlH2Cl* → AlHCl* + H*", "face": "η₂-CuAl(001)", "about": "Part of a network of reactions for the thermal atomic layer deposition of CuAl on itself. The slab was cut from the crystal at rev-vdW-DF2's lattice (a = 12.064, b = 4.085, c = 6.914 Å), and is 11.3 Å thick, with its lowest 70% of atoms held and Al and Cu outermost. That cell is monoclinic, with β = 124.9°. In rev-vdW-DF2 it had the lowest surface energy of 43 endings of 6 low-index faces that aren't polar, each in its smallest cell, at chemical potentials midway between those of the film's equilibria with its two neighbouring solids. In rev-vdW-DF2's tests of this slab with Cl, CO and an adatom, a finer k-mesh than the energies' moved an energy of adsorption by up to 0.02 eV (1.6%), a wider cell (where the site was the same) by 0.01 eV (1.1%), and more held layers by 0.05 eV (3.6%), where the percentages are of those energies' mean size. The film is taken to be this form of the crystal, though it may grow in another, or be amorphous.", "method": "Plane-wave PAW DFT in our DFT code. rev-vdW-DF2 made the structures and vibrations, from starts that learned potentials proposed, and r²SCAN+rVV10, optB88-vdW and RPBE are single points on those structures. optB88-vdW is close kin to rev-vdW-DF2, so their agreement shows little, and RPBE has no dispersion, so it binds large fragments too weakly. A star marks what is adsorbed. Each fragment is alone in its cell on a clean face, where a film that grows is crowded and rough. Energies are electronic, with no zero-point energy unless they say so. The slab is Al60Cu55, with its lowest 80 atoms held, in a cell of 1.23 nm² by 27.5 Å, with a dipole correction. Its k-mesh is 2×2 shifted for structures and 3×3 shifted for energies, which are extrapolated from a Gaussian smearing of 0.2 eV. Each energy had a search for lower electronic states. rev-vdW-DF2's also tested for a magnet, and the other methods have spin only where it found one. Wavenumbers are with the slab held still, so by the reduced mass the stretch of a bond to one of its atoms is too low, by up to about half where that atom is much the lighter. Reactants and products are each at their lowest found, and apart, from runs that aren't among those timed here. Free molecules and solids were relaxed in rev-vdW-DF2 too, in cells and meshes of their own, and each method has one cutoff for them and the slab. Atoms count as bonded within 1.22 times the sum of their covalent radii plus 0.1 Å, and hollows of different stacking aren't told apart.", "search": "The learned potential PET-MAD began 18 scans and 40 guesses with the bonds half made, and refined the lowest, which it also tried at 24 other places. Another learned potential climbed from 32 copies of the lowest tops. DFT tried 3 of the lowest paths, and a lower one may exist. Moves between sites and conformers are taken to be faster than the step. One calculator jumped between all these structures, which is the likely cause of any warning on its trajectory's energy.", "known_errors": ["Against 15 barriers of small molecules on Ru, Rh, Ir and NiAl, derived from measurements (three are those of functionals that match molecular beams, one of them RPBE), the mean absolute error was 0.41 eV (46% of the mean size) in rev-vdW-DF2, 0.50 (55%) in r²SCAN+rVV10, 0.35 (39%) in optB88-vdW and 0.16 (18%) in RPBE. On average rev-vdW-DF2 put the 7 from the gas 0.56 eV (77%) too low, the 5 splittings on the surface 0.29 eV (31%) too low and the 3 recombinations 0.28 eV (22%) too high. In rev-vdW-DF2, 29 differences between them of over 0.2 eV (0.87 on average) were 58% off, and 86% had the right sign. So rev-vdW-DF2 missed our pass mark (0.2 eV and 25%, with differences under 50% off and 85% right in sign). RPBE met it. Trends between faces are barely tested. No measured case had a halogen, a precursor or a large ligand, or was on Mo or a silicide.", "In all 26 whole reactions that were checked against tabulated enthalpies (of metal halides, carbonyls and RuO₄), all four methods put the way from the gaseous precursor to the film too far uphill, by a mean 1.6 to 1.9 eV a molecule (47% to 57% of the mean size). Their spread doesn't show this error, and how it's shared among the steps is unknown.", "A random 162 steps were searched again on PET-MAD alone, about three times as hard and from another seed. In rev-vdW-DF2 its top was over 0.1 eV lower (about 14% of a typical barrier) in 24, and that much higher in 11. Only 10 of the lower ones were converged saddles that lead to the products, and those were at most 0.5 eV lower.", "As a test of the program alone, VASP made r²SCAN+rVV10 single points on the same structures for 1099 steps of smaller fragments without spin. Its barriers differed from our DFT code's by a mean 0.004 eV (0.6% of their mean size), and by at most 0.03."], "outcome": "The top is a saddle that was converged on DFT's forces, with a negative curvature along its mode. DFT relaxations from its two sides gave the structures before and after it. Those could stop at 0.05 eV/Å, so either may be a shelf and no true minimum.", "top_above_the_reactants_eV": {"rev-vdW-DF2": 0.7, "r²SCAN+rVV10": 0.75, "optB88-vdW": 0.76, "RPBE": 0.76, "range": "0.06 eV, 8% of their mean size (0.06 eV without RPBE)"}, "top_above_the_free_molecule_eV": {"rev-vdW-DF2": -1.4, "r²SCAN+rVV10": -1.59, "optB88-vdW": -1.36, "RPBE": -0.87, "range": "0.72 eV, 55% of their mean size (0.23 eV without RPBE)", "signs": "agree"}, "reaction_energy_eV": {"rev-vdW-DF2": 0.17, "r²SCAN+rVV10": 0.34, "optB88-vdW": 0.11, "RPBE": 0.14, "range": "0.23 eV, 121% of their mean size (0.23 eV without RPBE)", "signs": "agree"}, "rates": {"about": "By transition-state theory, at kT/h over the highest in free energy of the top and the two sides, with no tunnelling, diffusion or count of equivalent paths. Where two fragments meet, a constant is per site, and is to be multiplied by both coverages. The adsorbate's atoms vibrate harmonically on a rigid slab, with imaginary modes and those under 50 cm⁻¹ raised to that, which understates the entropy of what is loosely bound.", "°C": [200, 300, 400], "forward": {"rev-vdW-DF2_zero_point_change_to_the_top_eV": -0.06, "rev-vdW-DF2_prefactor_over_the_top_at_300_°C_per_s": "8.7e+12", "log10_rate_constant_per_s": {"rev-vdW-DF2": [6.1, 7.3, 8.2], "r²SCAN+rVV10": [5.5, 6.9, 7.8], "optB88-vdW": [5.4, 6.8, 7.7], "RPBE": [5.5, 6.9, 7.8], "range": [0.7, 0.5, 0.5], "range_without_RPBE": [0.7, 0.5, 0.5]}}, "backward": {"rev-vdW-DF2_zero_point_change_to_the_top_eV": -0.03, "rev-vdW-DF2_prefactor_over_the_top_at_300_°C_per_s": "4.8e+12", "log10_rate_constant_per_s": {"rev-vdW-DF2": [7.3, 8.2, 8.9], "r²SCAN+rVV10": [8.5, 9.3, 9.8], "optB88-vdW": [6.0, 7.2, 8.0], "RPBE": [6.3, 7.5, 8.3], "range": [2.5, 2.1, 1.8], "range_without_RPBE": [2.5, 2.1, 1.8]}}, "from_the_gas": {"about": "Of an ideal gas that is trapped at every collision, and then either leaves or takes this step, on 15 sites a nm².", "collisions_per_site_and_s_at_10_Pa": [10000.0, 9100.0, 8400.0], "log10_chance_per_collision": {"rev-vdW-DF2": [0.0, 0.0, 0.0], "r²SCAN+rVV10": [0.0, 0.0, 0.0], "optB88-vdW": [0.0, 0.0, 0.0], "RPBE": [0.0, 0.0, 0.0], "range": [0.0, 0.0, 0.0], "range_without_RPBE": [0.0, 0.0, 0.0]}}}, "in_rev-vdW-DF2": {"apart": {"AlH2Cl*": "Al to 3 Al and 1 Cu; H to 1 Al (×2)", "AlHCl*": "Al to 3 Al and 1 Cu; H to 1 Al", "H*": "H to 1 Al"}, "along_the_path": {"before": {"eV_against_the_top_on_the_structures_mesh": -0.16, "parting_Al1–H4_Å": 1.81, "bonded": "Al to 3 Al and 2 Cu; H to 1 Al; H to 1 Cu"}, "top": {"eV_against_the_top_on_the_structures_mesh": 0.0, "parting_Al1–H4_Å": 2.53, "bonded": "Al to 3 Al and 2 Cu; H to 1 Al; H to 1 Cu"}, "after": {"eV_against_the_top_on_the_structures_mesh": -0.09, "parting_Al1–H4_Å": 3.25, "bonded": "Al to 3 Al and 2 Cu; H to 1 Al; H to 1 Al and 1 Cu"}}, "at_the_top": {"bonds_to_the_slab_Å": {"Al1–Al(s)": [2.62, 2.68, 2.92], "Al1–Cu(s)": [2.65, 2.74], "H3–Al(s)": [1.75], "H4–Cu(s)": [1.55]}, "own_bonds_Å": {"Al1–Cl2": 2.14, "Al1–H3": 1.75}, "bader_charge_e": "not given, as its basins were doubtful", "work_function_eV": {"clean": 4.09, "with_it": 4.71}, "d_band_centre_of_the_bonded_atoms_when_clean_eV": -3.68, "largest_move_of_a_slab_atom_Å": 0.28, "wavenumbers_cm-1": "395i 29 67 139 159 224 398 484 644 1235 1248 1639", "structure_Å": "Al1 0.00 0.00 1.50; Cl2 -0.78 0.83 3.32; H3 1.59 -0.71 1.63; H4 1.70 1.87 1.46; Cu(s) 0.00 0.06 -1.23; Al(s) 2.21 -0.39 0.03; Al(s) -1.40 1.89 -0.22; Cu(s) 1.05 1.96 0.06; Al(s) -1.23 -1.94 0.25"}}, "notes": ["No barrier was sought between the gas and its adsorbed state."], "run_times": ["a search for a fragment's poses with the learned potential PET-MAD (119 atoms): 382 s on 16 vCPUs (Intel Xeon).", "a search for a step's saddles with the learned potential PET-MAD (119 atoms): 1,262 s on 16 vCPUs (AMD EPYC).", "rev-vdW-DF2 search for a saddle and its ends in our DFT code, with the learned potential PET-MAD choosing the steps (119 atoms): 850 s on 16 vCPUs (AMD EPYC).", "rev-vdW-DF2 relaxation of a slab in our DFT code (115 atoms): 109 s on 16 vCPUs (Intel Xeon).", "rev-vdW-DF2 single point on a slab in our DFT code, with a search for lower electronic states, 3 runs (115 to 119 atoms): 61 to 696 s each on 16 vCPUs (AMD EPYC, Intel Xeon).", "r²SCAN+rVV10 single point on a slab in our DFT code, with a search for lower electronic states, 2 runs (115 to 119 atoms): 171 to 217 s each on 16 vCPUs (AMD EPYC).", "optB88-vdW single point on a slab in our DFT code, with a search for lower electronic states, 2 runs (115 to 119 atoms): 127 to 266 s each on 16 vCPUs (Intel Xeon).", "RPBE single point on a slab in our DFT code, with a search for lower electronic states, 2 runs (115 to 119 atoms): 43 s each on 16 vCPUs (AMD EPYC).", "searches for saddles and their ends with a learned potential, and not DFT (119 atoms): 14 s on one shared H100.", "rev-vdW-DF2 force constants of an adsorbate by finite differences in our DFT code (119 atoms): 582 s on 16 vCPUs (AMD EPYC)."]}